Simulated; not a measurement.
{"formula": "Fe5Al", "space_group": "C2/m", "property": "magnetic ground state among collinear orders", "method": {"name": "r²SCAN", "program": "dft", "known_error": "On metals of V to Ni other than oxides and halides in our tests, it told rightly whether a magnet has a net moment or is an antiferromagnet in 82 of 96, made strong magnets' net moments 14% too large on average, and gave moments to 13 of 22 that have no magnetic order. Its competing phases and elements may have used one too. Put on one zero, their energies agreed within 0.13 meV per atom in nine of ten, but about one magnetic run in fifty ended in another state."}, "notes": ["The moments are spins alone, and a site's is that within a sphere whose radius is about 0.4 of its atom's shortest bond.", "A label such as Fe1 counts that element's sites, in the structure's order.", "Moments that are too large can reverse the polarisation's sign, as they do in iron.", "r²SCAN puts the magnetic metals Cr, Fe and Co too low in energy beside many of their compounds, so one that has been made can seem unstable, most of all where that element is among its competing phases.", "In our tests r²SCAN made most magnetic metals' net moments too large, a few by over half. A weak moment can be several times too large, and even a large one may not be real."], "caution": "Some of these results are doubtful; see the notes after them.", "structure": {"cell": {"a": 8.848, "b": 2.957, "c": 5.811, "beta": 108.47}, "sites": [["Fe", "2a", 0, 0, 0], ["Fe", "4i", 0.3256, 0, 0.6719], ["Fe", "4i", 0.3329, 0, 0.161], ["Al", "2c", 0, 0, 0.5]], "relaxed_in": "r²SCAN", "starting_structure": "a calculated one from the Alexandria database"}, "values": {"magnetic_order": "ferromagnetic", "kind_of_order_is_decided_in_this_method": true, "net_moment_μB_per_formula_unit": 12.57, "magnetisation_T": 2.03, "site_moments_μB": {"Fe1": 2.75, "Fe2": 2.64, "Fe3": 2.68, "Al": -0.15}, "spin_polarisation_at_fermi_level_percent": -47, "list_of_orders": [{"order": "parallel spins", "energy_meV_per_magnetic_atom": 0}, {"order": "spins opposed in none of the Fe2–Fe3 pairs at 2.44 Å, none of the Fe3–Fe3 pairs at 2.47 Å, none of the Fe1–Fe3 pairs at 2.47 Å and all of the Fe2–Fe2 pairs at 2.50 Å", "energy_meV_per_magnetic_atom": 66}, {"order": "spins opposed in none of the Fe2–Fe3 pairs at 2.44 Å, all of the Fe3–Fe3 pairs at 2.47 Å, all of the Fe1–Fe3 pairs at 2.47 Å and none of the Fe2–Fe2 pairs at 2.50 Å", "energy_meV_per_magnetic_atom": 185}, {"order": "spins opposed in all of the Fe2–Fe3 pairs at 2.44 Å, all of the Fe3–Fe3 pairs at 2.47 Å, none of the Fe1–Fe3 pairs at 2.47 Å and none of the Fe2–Fe2 pairs at 2.50 Å", "energy_meV_per_magnetic_atom": 220}]}, "ground_state": {"method": "r²SCAN", "program": "dft", "energy_above_hull_meV_per_atom": 38}, "notes_on_the_results": {"notes": ["By their coarse meshes of k-points, the list's energies can be several meV off.", "The polarisation is averaged over about 0.1 eV, and is negative since it favours the minority spin.", "The crystal lies 38 meV per atom above another structure of this formula, one built by analogy with a form of Fe₄GaAl, in space group C2/m too but with its atoms arranged differently.", "This is the lowest state found from 27 collinear starts. The list's distances and energies, per Fe, are from rougher runs with fewer k-points, on the structure relaxed from parallel spins. With the two compared states relaxed and with the full k-points, the best other state lies 54 meV per Fe higher. The list leaves out further states, from +204 up."]}}